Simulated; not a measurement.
{"formula": "LiSH", "space_group": "Pmc2_1", "property": "effective masses", "method": {"name": "r²SCAN without spin–orbit coupling or phonons, as the bare bands' conductivity masses, averaged over each edge's carriers at 300 K", "program": "The DFT code and BoltzTraP2 26.3.1", "known_error": "In our tests against HSE06 with spin–orbit coupling, r²SCAN's mean masses were 8% off for the electrons of 12 semiconductors and 13% off for the holes of nine, which were mostly too light."}, "notes": ["A carrier's mass is the harmonic mean over directions.", "The distance to the next band is the least at one k-point, among the states within 0.1 eV of the edge.", "The remaining notes are on the crystal's structure and ground state.", "The gap in r²SCAN is typically 20 to 30% too narrow, by our tests."], "values": {"electron_mass_mₑ": 0.56, "electron_masses_by_direction_mₑ": {"along c": 0.38, "along b": 0.62, "along a": 0.86}, "electron_density_of_states_mass_mₑ": 0.56, "effective_density_of_conduction_states_at_300_K_per_cm3": 1e+19, "conduction_bottom_at": "Γ", "distance_to_the_next_conduction_band_eV": 0.24, "hole_mass_mₑ": 1.1, "hole_masses_by_direction_mₑ": {"along a": 0.57, "along c": 2.1, "along b": 2.1}, "hole_density_of_states_mass_mₑ": 1.3, "effective_density_of_valence_states_at_300_K_per_cm3": 3.7e+19, "valence_top_at": "Γ", "distance_to_the_next_valence_band_eV": 0.35}, "structure": {"cell": {"a": 6.113, "b": 3.928, "c": 7.853}, "sites": [["Li", "4c", 0.25, -0.0004, 0], ["H", "2a", 0, 0.375, 0.2496], ["H", "2b", 0.5, 0.4974, 0.3146], ["S", "2a", 0, 0.0328, 0.2491], ["S", "2b", 0.5, 0.5008, 0.4858]], "relaxed_in": "r²SCAN", "starting_structure": "a calculated one from the Alexandria database"}, "ground_state": {"method": "r²SCAN", "program": "dft", "energy_above_hull_meV_per_atom": 0, "magnetic_order": "none"}, "run_times": {"this_property": ["r²SCAN single point with band energies, 2 runs (12 atoms, 48 k-points): 13 s (bands at 82 k-points) and 15 s (bands at 60 k-points) on 4 vCPUs (Intel Xeon).", "r²SCAN single point with band energies, 4 runs (12 atoms, 48 k-points): from 7 s (bands at 248 k-points) to 17 s (bands at 320 k-points) on 16 vCPUs (Intel Xeon), summing to 42 s.", "BoltzTraP2, band interpolation and Boltzmann transport (12 atoms, 4 bands, 589 irreducible k-points): 25 s on 4 vCPUs (AMD EPYC).", "Together these used 15 vCPU-minutes."]}}